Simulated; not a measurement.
{"material": "amorphous Al₂O₃", "defect": "Se in place of O", "method": "These results are calculated by density functional theory, in the hybrid HSE06 unless a key names another functional. The film is modelled by 6 periodic cells, with no surface, which were chosen from 8 for a low energy and a wide gap. First the learned potential PET-MAD-S 1.6 quenched them from the melt at about 60 K/ps, with springs to keep hot anions from pairing. r²SCAN then aged each by keeping whichever of over 100 local disturbances lowered it, and r²SCAN+rVV10 relaxed it to zero stress. Plain r²SCAN then relaxed its atoms once more. Each site is a random O atom of a cell. The film only relaxes about the defect, and isn't melted or annealed with it, so an impurity that was there during growth may be bonded otherwise. Our plane-wave PAW DFT code relaxed each charge at fixed volume and spin, first in r²SCAN (500 eV) from distorted starts and from the neighbouring charges' structures, and then in HSE06 (450 eV) from the best of those, at the k-point (¼, ¼, ¼), with Γ too for the band edges. Spin–orbit coupling and zero-point motion are left out. Charged cells have Kumagai and Oba's correction, and vertical levels that of Gake et al., both in our own code, with the film's dielectric constants from perturbation theory in r²SCAN, at Γ in one to three of its cells.", "known_error": "In our tests, mostly on vacancies, H and main-group guests in oxides and nitrides, a site's thermodynamic level in HSE06 moved by 0.05 eV in VASP at the same structures (root mean square), by 0.2 in a cell four times as large, and by 0.2 with 60% more starts, which moved a mean of six sites by 0.1. Most hardly moved, and a few by 1 eV or more. Those starts moved HSE06's vertical levels by 0.4 eV, and formation energies in both HSE06 and r²SCAN by 0.2, apart from two sites in Si₃N₄. Where we compared them, HSE06's gaps of such cells lay from about 1.5 eV under measured ones (SiO₂ and AlN) to about 1 over (Nb₂O₅), so whether a level near an edge is in a real film's gap isn't settled.", "check_against_measurements": "In HSE06, eleven vertical levels in amorphous oxides were 0.9 eV from measured absorption, photoemission and detrapping energies (root mean square), which misses our bar of 0.6, though an absorption also has the attraction that these leave out. The error in a change was 1.2 eV, against 2.1 for predicting none. HSE06's thermodynamic levels in two silicate glasses failed against redox potentials in melts: under 80% of pairs were in order, and changes were worse than predicting none. A melt compensates each charge and these cells don't, and the errors follow the defect's charge, by about 1 eV for each unit.", "definitions": "A level is the Fermi level at which two relaxed charges are equal in energy, whatever barrier lies between them. A vertical level keeps the atoms of its first charge, and has no attraction between electron and hole. Each method's edges are its own highest filled and lowest empty levels of the same cell with nothing added. They can be tail states, and they and the film's own traps can lie on the miscoordinated atoms that a fast quench leaves. U is the level at which a charge gains an electron less that at which it loses one. It is given only at sites where every carrier is on or beside the defect, so its mean needn't be the difference of the mean levels. A carrier counts as spread if under about half of it lies in a sphere of 15 atoms' volume. So small a cell can't hold a shallow, hydrogen-like state. A state with no unpaired electron is spin-restricted. Each method has its own state of each charge, which is the lowest that it found, except that one with a spread carrier has to be 0.7 eV lower to count, and one with a carrier trapped elsewhere 0.5 eV. Charges that weren't tried can be lower, as the film itself can trap further carriers. A bond is any contact within 0.45 Å of the covalent radii's sum that no third atom bridges at over 80°. Formation energies have the Fermi level at the method's own valence edge, and exchange atoms with trigonal Se and O₂ molecules. They leave out what the glass itself gained, where undoing the defect shows a gain. An atom's spin or share is that in its Voronoi cell.", "charges_tried": ["+2", "+1", "0", "−1"], "site": "4 of 6", "place_angstrom": [1.84, 5.76, 9.33], "bonds_of_the_O_that_was_there_in_r2scan": "Al at 1.78, Al at 1.88, Al at 1.88, Al at 2.10 Å", "the_host_cells_atoms_by_number_of_bonds_in_r2scan": {"Al": {"4": 21, "5": 19, "6": 4}, "O": {"2": 3, "3": 55, "4": 8}}, "structure_before_relaxing_made_from_the_r2scan_host": {"lattice_angstrom": [[10.424, -0.027, -0.093], [-0.027, 10.313, 0.183], [-0.093, 0.183, 10.787]], "positions_angstrom": {"Al1": [9.85, 7.89, 7.23], "Al2": [8.38, 10.27, 3.46], "Al3": [8.18, 6.14, 5.24], "Al4": [0.93, 5.05, 7.98], "Al5": [5.69, 5.9, 3.45], "Al6": [1.79, 2.8, 6.66], "Al7": [2.08, 7.62, 9.2], "Al8": [0.08, 8.21, 1.06], "Al9": [9.79, 3.28, 1.02], "Al10": [8.71, 2.98, 4.95], "Al11": [10.12, 2.55, 9.22], "Al12": [8.47, 6.77, 2.45], "Al13": [10.08, 0.54, 0.66], "Al14": [3.24, 4.98, 10.33], "Al15": [7.33, 9.26, 1.21], "Al16": [2.07, 2.69, 1.3], "Al17": [3.7, 8.1, 3.71], "Al18": [0.57, 10.31, 8.27], "Al19": [4.55, 8.71, 7.82], "Al20": [1.11, 3.77, 4.0], "Al21": [7.0, 4.53, 1.14], "Al22": [7.27, 2.22, 7.83], "Al23": [0.56, 6.94, 4.16], "Al24": [3.09, 0.66, 7.78], "Al25": [1.94, 8.87, 6.0], "Al26": [5.42, 0.74, 9.89], "Al27": [2.8, 9.81, 0.2], "Al28": [8.32, 0.25, 6.35], "Al29": [4.83, 7.76, 10.85], "Al30": [5.78, 5.76, 9.36], "Al31": [1.36, 9.85, 2.83], "Al32": [8.49, 5.01, 8.98], "Al33": [4.83, 2.98, 2.82], "Al34": [5.96, 4.3, 5.68], "Al35": [7.58, 2.14, 2.01], "Al36": [8.29, 9.9, 9.42], "Al37": [4.92, 10.07, 2.38], "Al38": [0.58, 5.84, 0.12], "Al39": [6.44, 8.54, 5.09], "Al40": [7.16, 7.53, 7.83], "Al41": [3.32, 6.19, 6.44], "Al42": [2.79, 5.4, 2.52], "Al43": [4.75, 3.17, 8.2], "Al44": [2.83, 1.24, 3.98], "O45": [5.56, 4.17, 3.92], "O46": [1.97, 10.01, 4.57], "O47": [4.52, 1.31, 3.33], "O48": [7.72, 4.46, 5.35], "O49": [6.88, 5.97, 2.14], "O50": [10.33, 3.52, 5.09], "O51": [4.58, 10.24, 8.76], "O52": [5.96, 8.41, 6.79], "O53": [3.22, 9.2, 2.4], "O54": [8.24, 1.85, 3.64], "O55": [3.39, 2.39, 7.51], "O56": [9.81, 0.73, 9.14], "O57": [4.82, 5.53, 5.99], "O58": [9.09, 9.28, 0.43], "O59": [5.7, 8.5, 1.32], "O60": [8.51, 8.28, 8.72], "O61": [3.24, 8.37, 10.4], "O62": [0.69, 3.5, 2.28], "O63": [7.19, 5.14, 10.3], "O64": [3.4, 7.29, 7.88], "O65": [0.7, 7.7, 10.39], "O66": [2.95, 3.34, 10.73], "O67": [8.33, 1.98, 6.3], "O68": [3.35, 9.64, 6.79], "O69": [8.52, 3.22, 8.68], "O70": [0.81, 8.07, 2.81], "O71": [9.85, 5.92, 7.98], "O72": [3.28, 3.71, 2.51], "O73": [7.43, 0.41, 7.87], "O74": [9.67, 6.57, 1.18], "O75": [8.33, 7.39, 6.39], "O76": [7.07, 5.76, 8.03], "O77": [0.75, 3.31, 8.11], "O78": [4.43, 4.73, 8.86], "O79": [4.77, 5.8, 0.14], "O80": [2.07, 4.93, 6.65], "O81": [6.86, 10.19, 10.44], "O82": [9.73, 9.74, 6.96], "O83": [2.08, 0.24, 9.22], "O84": [9.32, 6.28, 3.92], "O85": [8.41, 3.87, 1.92], "O86": [2.13, 5.55, 0.95], "O87": [8.74, 1.76, 0.73], "O88": [8.11, 8.49, 2.66], "O89": [1.13, 9.77, 0.95], "O90": [5.97, 3.09, 6.9], "O91": [7.7, 9.79, 5.05], "O92": [1.09, 8.53, 7.98], "O93": [2.3, 2.68, 4.87], "O94": [6.9, 0.36, 2.12], "O95": [0.58, 2.12, 0.19], "O96": [2.08, 1.26, 2.37], "O97": [9.89, 4.59, 10.34], "O98": [0.5, 7.74, 5.73], "O99": [5.18, 9.02, 3.98], "O100": [2.96, 7.53, 5.2], "O101": [1.43, 1.04, 6.93], "O102": [5.89, 2.27, 9.2], "O103": [5.72, 7.63, 9.23], "O104": [1.58, 5.5, 3.81], "O105": [10.02, 0.15, 2.51], "O106": [4.37, 0.39, 0.47], "O107": [6.69, 6.85, 4.54], "O108": [6.06, 3.04, 1.57], "O109": [4.11, 6.49, 2.99], "Se110": [1.84, 5.76, 9.33]}}, "gap_in_hse06_ev": 5.44, "gap_in_r2scan_ev": 4.34, "levels": [{"charges": "+2/+1", "above_valence_edge_in_hse06_ev": 2.22, "below_conduction_edge_in_hse06_ev": 3.21, "above_valence_edge_in_r2scan_ev": 1.15}, {"charges": "+1/0", "above_valence_edge_in_hse06_ev": 1.86, "below_conduction_edge_in_hse06_ev": 3.57, "above_valence_edge_in_r2scan_ev": 1.06}, {"charges": "0/−1", "above_valence_edge_in_hse06_ev": 5.26, "below_conduction_edge_in_hse06_ev": 0.18, "above_valence_edge_in_r2scan_ev": 4.42, "notes_on_hse06": ["Here a carrier lies mainly on the film's atoms beyond the defect's first neighbours at charge −1, in a trap that the film has anyway or that the defect made."]}, {"charges": "+2/0", "above_valence_edge_in_hse06_ev": 2.04, "below_conduction_edge_in_hse06_ev": 3.39, "above_valence_edge_in_r2scan_ev": 1.1}], "vertical_levels": [{"from_charge": "+2", "to_charge": "+1", "above_valence_edge_in_hse06_ev": 4.92, "below_conduction_edge_in_hse06_ev": 0.52}, {"from_charge": "+1", "to_charge": "+2", "above_valence_edge_in_hse06_ev": -0.42, "below_conduction_edge_in_hse06_ev": 5.86, "notes_on_hse06": ["Here it lies within the valence band."]}, {"from_charge": "+1", "to_charge": "0", "above_valence_edge_in_hse06_ev": 3.34, "below_conduction_edge_in_hse06_ev": 2.1}, {"from_charge": "0", "to_charge": "+1", "above_valence_edge_in_hse06_ev": 0.4, "below_conduction_edge_in_hse06_ev": 5.04}], "u_by_charge_in_hse06_ev": {"+1": -0.36}, "states_in_hse06": [{"charge": "+2", "unpaired_electrons": 0, "carriers": "on or beside the defect", "lowest_of_the_charges_tried_at_fermi_levels": "below 2.04 eV", "formation_energy_in_r2scan_ev": 4.31, "correction_included_in_hse06_ev": 1.28, "bonds_of_the_added_Se": "O at 1.83, Al at 2.42, Al at 2.42 Å", "new_bonds_between_anions": ["O64–Se110 at 1.83 Å"], "unpaired_electrons_tried_in_either_method": [0, 2], "starts": {"HSE06": 1, "r²SCAN": 19}, "largest_force_ev_per_angstrom": 0.019, "relaxed_positions_of_atoms_that_moved_over_0.15_angstrom": {"Al1": [9.78, 8.18, 7.11], "Al3": [8.34, 6.04, 5.67], "Al4": [0.38, 4.6, 6.84], "Al5": [5.66, 5.79, 3.67], "Al6": [2.03, 2.61, 6.69], "Al7": [1.69, 8.37, 9.7], "Al8": [-0.16, 8.23, 1.37], "Al12": [8.25, 6.76, 2.9], "Al14": [3.37, 4.9, 10.37], "Al17": [3.78, 8.06, 3.57], "Al18": [0.46, 10.39, 8.19], "Al19": [4.54, 8.5, 7.92], "Al24": [3.11, 0.44, 7.94], "Al25": [2.03, 8.86, 5.85], "Al27": [2.9, 9.84, 0.6], "Al34": [5.94, 4.14, 5.61], "Al38": [0.32, 5.85, 0.56], "Al41": [3.28, 6.01, 6.0], "Al43": [4.8, 3.07, 8.32], "O45": [5.62, 3.95, 3.87], "O49": [6.79, 5.91, 2.26], "O50": [10.27, 3.75, 5.14], "O51": [4.6, 10.1, 8.81], "O55": [3.48, 2.2, 7.65], "O57": [4.86, 5.53, 5.49], "O61": [3.2, 8.39, 10.7], "O64": [3.51, 6.79, 7.6], "O65": [0.49, 7.63, 10.73], "O68": [3.2, 9.3, 7.05], "O70": [0.79, 8.14, 2.96], "O71": [9.48, 5.55, 7.28], "O74": [9.53, 6.54, 1.58], "O75": [8.25, 7.64, 6.37], "O77": [0.71, 3.19, 7.87], "O78": [4.55, 4.63, 8.93], "O80": [2.09, 4.69, 6.3], "O82": [9.73, 9.95, 6.77], "O83": [2.08, -0.05, 9.37], "O84": [9.37, 6.28, 4.23], "O86": [2.05, 5.43, 0.86], "O92": [0.7, 8.64, 8.28], "O100": [2.92, 7.5, 5.01], "O101": [1.6, 0.9, 6.98], "O103": [5.56, 7.6, 9.25], "O107": [6.9, 6.83, 4.5], "Se110": [2.17, 6.21, 8.72]}}, {"charge": "+1", "unpaired_electrons": 1, "carriers": "on or beside the defect", "formation_energy_in_r2scan_ev": 5.46, "correction_included_in_hse06_ev": 0.46, "bonds_of_the_added_Se": "Al at 2.33, Al at 2.45, Al at 2.71, Al at 2.77 Å", "atoms_with_most_spin": [{"atom": "Se110", "spin": 0.64}, {"atom": "O80", "spin": 0.15, "from_the_added_atom_angstrom": 2.6, "bonds": "Al at 1.74, Al at 1.77 Å"}], "unpaired_electrons_tried_in_either_method": [1], "starts": {"HSE06": 1, "r²SCAN": 19}, "largest_force_ev_per_angstrom": 0.012, "relaxed_positions_of_atoms_that_moved_over_0.15_angstrom": {"Al1": [9.86, 8.03, 7.16], "Al4": [0.28, 4.49, 6.87], "Al5": [5.62, 6.0, 3.36], "Al6": [1.86, 2.23, 6.69], "Al14": [3.56, 4.74, 10.57], "Al16": [1.93, 2.79, 1.47], "Al17": [3.59, 8.26, 3.7], "Al18": [0.64, 10.16, 8.42], "Al19": [4.63, 8.5, 7.89], "Al23": [0.49, 7.08, 4.23], "Al24": [3.26, 0.39, 7.88], "Al25": [2.04, 9.02, 6.0], "Al27": [2.88, 9.72, 0.33], "Al33": [4.57, 3.07, 2.44], "Al34": [5.79, 4.21, 5.48], "Al38": [0.43, 5.79, 0.43], "Al42": [2.68, 5.5, 2.65], "Al43": [4.79, 3.1, 8.06], "O45": [5.39, 4.26, 3.7], "O46": [2.22, 9.96, 4.46], "O47": [4.49, 1.43, 3.17], "O48": [7.57, 4.45, 5.21], "O50": [10.22, 3.8, 5.12], "O51": [4.68, 10.03, 8.84], "O53": [3.24, 9.27, 2.24], "O55": [3.39, 2.17, 7.58], "O56": [9.89, 0.67, 9.26], "O57": [4.64, 5.32, 6.08], "O62": [0.52, 3.47, 2.39], "O65": [0.77, 7.53, 10.56], "O66": [3.46, 3.31, 11.56], "O68": [3.55, 9.48, 6.82], "O71": [9.62, 5.47, 7.65], "O72": [2.94, 3.77, 3.02], "O74": [9.65, 6.61, 1.35], "O77": [0.57, 2.88, 7.71], "O78": [4.6, 4.5, 9.05], "O79": [4.91, 5.74, 0.27], "O80": [1.88, 5.02, 6.46], "O84": [9.25, 6.4, 4.04], "O86": [2.06, 5.31, 1.03], "O90": [5.94, 3.0, 6.73], "O92": [0.98, 8.4, 8.18], "O93": [2.06, 2.45, 4.97], "O95": [0.66, 2.25, 0.14], "O98": [0.52, 7.99, 5.74], "O101": [1.62, 0.5, 6.86], "O102": [5.9, 2.17, 9.05], "O104": [1.41, 5.62, 3.84], "O109": [4.01, 6.62, 2.95], "Se110": [1.8, 5.09, 9.1]}}, {"charge": "0", "unpaired_electrons": 0, "lowest_of_the_charges_tried_at_fermi_levels": "above 2.04 eV and below 5.26 eV", "formation_energy_in_r2scan_ev": 6.51, "bonds_of_the_added_Se": "Al at 2.32, Al at 2.39, Al at 2.46, Al at 2.71 Å", "unpaired_electrons_tried_in_either_method": [0], "starts": {"HSE06": 1, "r²SCAN": 14}, "largest_force_ev_per_angstrom": 0.022, "relaxed_positions_of_atoms_that_moved_over_0.15_angstrom": {"Al3": [8.01, 6.15, 5.24], "Al4": [0.29, 4.54, 6.92], "Al5": [5.58, 6.05, 3.32], "Al6": [1.88, 2.4, 6.72], "Al14": [3.5, 4.78, 10.61], "Al16": [1.9, 2.77, 1.57], "Al17": [3.53, 8.3, 3.79], "Al18": [0.65, 10.23, 8.39], "Al19": [4.62, 8.56, 7.89], "Al20": [1.26, 3.91, 4.2], "Al23": [0.39, 7.07, 4.16], "Al24": [3.23, 0.48, 7.87], "Al25": [2.05, 8.82, 6.11], "Al33": [4.52, 3.09, 2.49], "Al34": [5.8, 4.16, 5.48], "Al41": [3.2, 6.01, 6.5], "Al42": [2.64, 5.55, 2.65], "Al43": [4.81, 3.28, 7.92], "O45": [5.34, 4.33, 3.75], "O46": [2.24, 9.79, 4.49], "O47": [4.46, 1.43, 3.22], "O48": [7.56, 4.46, 5.22], "O50": [10.18, 3.85, 5.17], "O51": [4.67, 10.1, 8.82], "O53": [3.23, 9.26, 2.25], "O57": [4.58, 4.93, 6.44], "O62": [0.52, 3.47, 2.48], "O66": [3.41, 3.34, 11.64], "O68": [3.51, 9.52, 6.83], "O71": [9.64, 5.58, 7.68], "O72": [2.93, 3.84, 3.1], "O77": [0.55, 2.97, 7.78], "O78": [4.64, 4.48, 9.17], "O79": [4.89, 5.78, 0.31], "O80": [1.89, 4.77, 6.17], "O84": [9.16, 6.41, 3.96], "O86": [2.09, 5.4, 1.03], "O90": [6.0, 2.87, 6.63], "O93": [2.04, 2.39, 4.97], "O97": [9.75, 4.55, 10.4], "O100": [3.03, 7.42, 5.3], "O101": [1.61, 0.67, 6.92], "O102": [5.88, 2.23, 8.97], "O104": [1.35, 5.68, 3.79], "O107": [6.45, 6.85, 4.63], "O109": [3.97, 6.67, 2.98], "Se110": [1.82, 5.17, 9.07]}}, {"charge": "−1", "unpaired_electrons": 1, "carriers": "some trapped elsewhere in the film", "lowest_of_the_charges_tried_at_fermi_levels": "above 5.26 eV", "formation_energy_in_r2scan_ev": 10.93, "correction_included_in_hse06_ev": -0.01, "bonds_of_the_added_Se": "Al at 2.36, Al at 2.37, Al at 2.39, Al at 2.49 Å", "atoms_with_most_spin": [{"atom": "Al32", "spin": 0.49, "from_the_added_atom_angstrom": 3.6, "bonds": "O at 1.80, O at 1.82, O at 1.93, O at 1.94 Å"}], "other_minima": [{"uncorrected_energy_over_this_in_hse06_ev": 0.35, "unpaired_electrons": 1}], "unpaired_electrons_tried_in_either_method": [1], "starts": {"HSE06": 3, "r²SCAN": 14}, "largest_force_ev_per_angstrom": 0.047, "relaxed_positions_of_atoms_that_moved_over_0.15_angstrom": {"Al1": [9.86, 8.01, 6.9], "Al3": [8.4, 6.14, 5.41], "Al4": [0.39, 4.65, 6.83], "Al6": [1.93, 2.59, 6.63], "Al24": [3.17, 0.52, 7.79], "Al32": [8.38, 4.94, 9.2], "Al38": [0.39, 5.84, 0.13], "Al39": [6.56, 8.44, 5.17], "O46": [2.16, 9.96, 4.48], "O50": [10.3, 3.71, 5.12], "O62": [0.66, 3.41, 2.4], "O63": [7.01, 5.03, 10.36], "O66": [3.11, 3.25, 10.94], "O71": [9.87, 6.06, 6.55], "O72": [3.2, 3.77, 2.67], "O75": [8.17, 7.68, 6.28], "O77": [0.54, 3.05, 7.72], "O80": [2.09, 4.66, 6.26], "O93": [2.21, 2.51, 4.84], "O97": [9.67, 4.55, 10.58], "O98": [0.43, 8.17, 5.45], "O101": [1.58, 0.82, 6.83], "Se110": [1.48, 5.37, 8.95]}}]}